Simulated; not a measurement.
{"material": "amorphous SiO₂/largely crystalline HfO₂ with an oxide layer of 75% Be and 25% Ce", "family": "dipole layers between amorphous silica and largely crystalline hafnia", "design": {"dopant": "Be", "codopant": "Ce", "share": 25}, "added_cations_1e14_per_cm2": {"Be": 5.44, "Ce": 1.81}, "method": "Learned potentials made this structure. NEP89 quenched the two films, and PET-MAD relaxed them, and then, with every mass set to 25 u, melted the middle of the stack at 5000 K, held it at 3200 K for 4.5 ps, cooled it to 1400 K in 9 ps and then to 100 K, and relaxed it. r²SCAN at 500 eV (PAW, Γ point, dipole correction) then relaxed it for up to 12 steps, towards 0.12 eV/Å. Atoms tagged 0 stayed where the potentials put them, and those tagged 2 moved as one body. The undoped stacks' and crystalline oxides' values were calculated beforehand in the DFT code, with the same PAW files. A threshold shift is the vacuum step of a blank, which is the same stack with a layer of HfO₂, less this stack's.", "check_against_measurements": "This method missed its check: for six elements, differences between mean shifts were 0.32 V off, where 0.25 was allowed and predicting no change gives 0.44. That supports a large change's direction, and not its size. The other quantities are unchecked. No measured shift was compared for Be. No measured shift was compared for Ce.", "limits": "There is no silicon channel, gate metal or fixed charge, and the layer was put at the interface by hand. The potentials have no explicit long-range electrostatics. PET-MAD's energies favour large dipoles more than r²SCAN's do, so it probably exaggerates differences between layers. The slab's free faces can set its gap. The melt's height is fixed by an assumed volume for each oxide, which the added thickness mostly repeats.", "note": "This is one small glass. Its step scatters from glass to glass by 0.6 to 1.2 V, depending on the layer, so only the mean of many is a prediction. A state's shares are as the DFT code divides it among the atoms, and another division would give other shares.", "zero_of_the_shifts": "The blank only adds HfO₂ to HfO₂, which should shift nothing, yet its vacuum step lies 0.26 ± 0.05 V from that of the stack with no layer, for an unknown cause. So the zero of these shifts is unsure by about that much, and those from the blank were mostly more negative than the measured ones. This layer's mean shift is negative from the blank and positive from the stack with no layer, so the calculation doesn't show which way it moves a threshold.", "threshold_shift_of_all_cells_V": {"mean": -0.1, "standard_error": 0.067, "cells": 124, "mean_from_the_stack_with_no_layer": 0.153}, "r2SCAN": {"vacuum_step_hafnia_less_silica_eV": -0.784, "slab_gap_eV": 1.437, "highest_filled_state_shares": {"O": 0.93, "Si": 0.0, "Hf": 0.05, "Ce": 0.02, "Be": 0.0}, "lowest_empty_state_shares": {"O": 0.04, "Si": 0.0, "Hf": 0.0, "Ce": 0.96, "Be": 0.0}, "threshold_shift_V": -1.14, "largest_force_left_eV_per_angstrom": 0.037, "dopants": {"Be": {"effective_coordination_number": 3.41, "oxygen_bond_angstrom": 1.619, "share_of_its_oxygens_on_Si": 0.62, "share_of_its_oxygens_on_Hf": 0.31}, "Ce": {"effective_coordination_number": 4.35, "oxygen_bond_angstrom": 2.189, "share_of_its_oxygens_on_Si": 0.33, "share_of_its_oxygens_on_Hf": 0.67}}, "Si_O_Si_bridges": 41, "oxygens_on_one_Si": 14, "O_O_bonds": 0}, "structure_from_the_learned_potentials": {"cell_angstrom": [10.5, 10.5, 28.0], "elements": "O O O O O Si O Si O O O O Si O Si O Si O Si O O O O Si O Si Si Si O Si O O O Si O Si Si O Si Si O O Si O O Si O Si O O O O O O O Si Si O O O O Si O O O O O O Si O O Si O O O O Hf O Hf Hf Hf Hf O O O O O O O Hf O O O O O O Hf O Hf Hf O O O O O O Hf O O O O Hf O Hf O O O Hf O Hf O O O O Hf O O O O O Hf Hf Hf O O Hf Hf O O Hf O Hf Hf Hf Ce Ce Be O O Be Be O Be Be O O Be O O O O O", "tags": "111010001010100110011111111010010001111111010010001100111010000001000010112111222221212221211121221211112122112121212222221122122212111112112112111111111111111111", "positions_angstrom": [[4.116, 5.671, 12.444], [2.579, 7.902, 10.054], [7.247, 9.108, 11.156], [7.817, 4.798, 7.993], [7.983, 4.703, 12.592], [1.522, 1.25, 6.242], [5.402, 3.393, 7.736], [4.64, 0.647, 6.373], [7.395, 1.139, 11.053], [2.52, 8.545, 5.422], [4.189, 4.828, 9.739], [1.077, 5.396, 6.723], [4.167, 0.696, 9.349], [9.558, 6.74, 7.954], [8.636, 4.002, 6.836], [9.347, 1.213, 9.359], [2.485, 8.066, 11.701], [3.071, 0.876, 6.128], [10.462, 2.067, 8.595], [3.89, 8.209, 12.473], [1.569, 9.364, 12.068], [7.699, 6.908, 9.748], [3.504, 2.078, 9.925], [9.27, 4.328, 11.616], [1.688, 1.47, 11.875], [0.802, 0.221, 12.433], [6.378, 10.446, 11.402], [1.106, 8.886, 6.139], [9.019, 7.171, 12.078], [4.436, 5.568, 5.741], [0.708, 10.421, 5.679], [0.885, 2.815, 9.752], [4.964, 9.688, 5.739], [10.241, 6.297, 6.534], [1.336, 2.779, 5.636], [5.792, 1.475, 13.923], [4.237, 4.518, 11.335], [5.508, 3.64, 11.68], [0.701, 9.959, 15.356], [8.974, 1.307, 10.943], [1.524, 6.799, 12.184], [9.291, 4.937, 10.106], [2.011, 4.146, 6.269], [9.847, 0.2, 11.716], [1.316, 8.785, 7.766], [4.153, 4.334, 8.22], [2.399, 2.813, 15.711], [5.995, 3.208, 6.211], [0.04, 7.7, 5.756], [4.352, 5.691, 7.361], [0.057, 5.008, 12.329], [7.0, 2.485, 13.551], [7.597, 3.036, 6.106], [9.241, 5.176, 5.867], [2.863, 10.282, 9.184], [2.14, 2.519, 10.731], [7.628, 7.552, 11.238], [9.753, 3.099, 7.577], [6.589, 6.889, 12.299], [5.626, 4.54, 5.347], [3.855, 8.33, 7.661], [4.02, 8.399, 6.031], [4.667, 7.1, 5.295], [5.421, 1.825, 5.607], [1.115, 1.322, 7.787], [5.123, 0.007, 10.423], [2.792, 3.655, 7.622], [5.012, 0.698, 7.957], [2.661, 8.774, 8.683], [3.067, 4.83, 5.227], [2.62, 3.907, 11.503], [8.626, 5.834, 8.922], [7.255, 2.38, 18.464], [5.745, 5.177, 19.041], [2.246, 2.024, 22.772], [5.883, 4.685, 14.493], [4.177, 9.109, 18.617], [4.653, 8.041, 16.768], [7.495, 8.422, 22.345], [2.244, 5.836, 21.25], [0.495, 8.423, 22.348], [0.495, 3.172, 22.347], [7.496, 6.949, 20.957], [9.511, 8.366, 18.209], [0.494, 9.674, 20.763], [2.039, 0.61, 19.055], [0.496, 1.7, 20.957], [5.746, 7.277, 22.771], [0.496, 4.423, 20.765], [5.94, 6.363, 16.049], [9.243, 9.716, 22.718], [7.582, 10.399, 17.309], [2.298, 5.719, 19.111], [9.412, 0.394, 19.16], [9.244, 2.024, 22.771], [7.762, 2.105, 16.075], [3.996, 8.422, 22.348], [7.494, 1.699, 20.957], [5.962, 1.214, 17.337], [5.744, 5.835, 21.249], [10.268, 3.38, 14.956], [2.036, 3.384, 18.339], [4.244, 5.164, 16.555], [7.343, 7.602, 17.013], [2.245, 7.275, 22.773], [10.17, 8.726, 15.422], [5.744, 0.586, 21.247], [9.245, 7.275, 22.773], [4.02, 0.125, 17.138], [0.521, 0.379, 14.024], [3.993, 4.422, 20.766], [0.632, 9.554, 18.699], [7.494, 9.673, 20.761], [3.861, 4.542, 18.527], [3.993, 9.672, 20.764], [7.344, 4.956, 16.808], [2.242, 9.717, 22.721], [2.244, 0.587, 21.248], [0.495, 6.95, 20.958], [9.245, 0.587, 21.246], [5.745, 2.026, 22.772], [5.744, 4.467, 22.723], [5.7, 0.161, 19.072], [9.176, 5.581, 19.187], [7.495, 3.171, 22.348], [3.995, 1.7, 20.958], [4.448, 2.644, 17.759], [3.994, 6.948, 20.961], [7.493, 4.422, 20.764], [2.242, 4.466, 22.724], [7.614, 4.324, 18.677], [9.245, 5.836, 21.248], [7.482, 8.966, 18.682], [8.214, 6.381, 14.724], [9.645, 3.308, 18.005], [2.642, 1.71, 17.428], [9.247, 7.247, 16.368], [9.244, 4.465, 22.721], [2.25, 8.497, 18.574], [9.031, 1.48, 17.519], [5.745, 9.717, 22.72], [0.487, 4.81, 18.512], [3.912, 4.066, 14.758], [3.995, 3.171, 22.349], [4.31, 9.199, 15.035], [8.306, 3.874, 15.05], [1.714, 5.121, 12.592], [0.059, 5.862, 16.876], [2.233, 9.462, 15.314], [10.473, 6.584, 12.162], [6.498, 3.829, 12.826], [0.452, 0.367, 16.78], [7.862, 6.293, 13.19], [4.957, 6.996, 12.828], [5.728, 0.632, 15.321], [5.794, 0.163, 12.905], [1.27, 3.569, 14.899], [4.416, 2.334, 13.939], [5.265, 7.33, 14.417], [2.108, 4.606, 14.018], [9.354, 2.738, 11.58], [5.776, 8.075, 19.133]]}, "structure_after_r2SCAN": {"cell_angstrom": [10.5, 10.5, 28.0], "elements": "O O O O O Si O Si O O O O Si O Si O Si O Si O O O O Si O Si Si Si O Si O O O Si O Si Si O Si Si O O Si O O Si O Si O O O O O O O Si Si O O O O Si O O O O O O Si O O Si O O O O Hf O Hf Hf Hf Hf O O O O O O O Hf O O O O O O Hf O Hf Hf O O O O O O Hf O O O O Hf O Hf O O O Hf O Hf O O O O Hf O O O O O Hf Hf Hf O O Hf Hf O O Hf O Hf Hf Hf Ce Ce Be O O Be Be O Be Be O O Be O O O O O", "tags": "111010001010100110011111111010010001111111010010001100111010000001000010112111222221212221211121221211112122112121212222221122122212111112112112111111111111111111", "positions_angstrom": [[4.122, 5.513, 12.466], [2.603, 7.835, 10.004], [7.283, 9.012, 11.122], [7.817, 4.798, 7.993], [7.971, 4.574, 12.508], [1.522, 1.25, 6.242], [5.402, 3.393, 7.736], [4.64, 0.647, 6.373], [7.38, 1.031, 10.933], [2.52, 8.545, 5.422], [4.178, 4.802, 9.743], [1.077, 5.396, 6.723], [4.169, 0.65, 9.341], [9.558, 6.74, 7.954], [8.636, 4.002, 6.836], [9.352, 1.153, 9.286], [2.487, 7.94, 11.649], [3.071, 0.876, 6.128], [10.462, 2.067, 8.595], [3.897, 8.05, 12.424], [1.569, 9.244, 11.966], [7.672, 6.87, 9.714], [3.522, 2.026, 9.938], [9.262, 4.235, 11.551], [1.676, 1.356, 11.839], [0.788, 0.086, 12.349], [6.388, 10.328, 11.304], [1.106, 8.886, 6.139], [9.037, 7.06, 12.028], [4.436, 5.568, 5.741], [0.708, 10.421, 5.679], [0.883, 2.784, 9.761], [4.964, 9.688, 5.739], [10.241, 6.297, 6.534], [1.336, 2.779, 5.636], [5.824, 1.299, 13.816], [4.238, 4.399, 11.315], [5.507, 3.513, 11.623], [0.766, 9.652, 15.196], [8.96, 1.213, 10.861], [1.531, 6.667, 12.119], [9.322, 4.914, 10.072], [2.011, 4.146, 6.269], [9.837, 0.1, 11.624], [1.316, 8.785, 7.766], [4.153, 4.334, 8.22], [2.485, 2.577, 15.598], [5.995, 3.208, 6.211], [0.04, 7.7, 5.756], [4.352, 5.691, 7.361], [0.041, 4.881, 12.319], [7.026, 2.306, 13.444], [7.597, 3.036, 6.106], [9.241, 5.176, 5.867], [2.837, 10.277, 9.184], [2.135, 2.43, 10.722], [7.646, 7.461, 11.219], [9.753, 3.099, 7.577], [6.592, 6.752, 12.219], [5.626, 4.54, 5.347], [3.855, 8.33, 7.661], [4.02, 8.399, 6.031], [4.667, 7.1, 5.295], [5.421, 1.825, 5.607], [1.115, 1.322, 7.787], [5.119, -0.142, 10.346], [2.792, 3.655, 7.622], [5.012, 0.698, 7.957], [2.661, 8.774, 8.683], [3.067, 4.83, 5.227], [2.612, 3.815, 11.487], [8.626, 5.834, 8.922], [7.397, 2.031, 18.296], [5.886, 4.83, 18.874], [2.383, 1.64, 22.587], [5.929, 4.469, 14.297], [4.279, 8.78, 18.451], [4.783, 7.754, 16.622], [7.633, 8.037, 22.16], [2.381, 5.451, 21.065], [0.633, 8.038, 22.163], [0.633, 2.787, 22.162], [7.633, 6.564, 20.772], [9.646, 8.017, 18.034], [0.632, 9.289, 20.578], [2.204, 0.229, 18.871], [0.633, 1.316, 20.772], [5.884, 6.892, 22.586], [0.633, 4.039, 20.58], [6.088, 6.084, 15.9], [9.381, 9.331, 22.533], [7.691, 10.051, 17.105], [2.422, 5.359, 18.914], [9.52, 0.022, 18.973], [9.382, 1.64, 22.586], [7.918, 1.791, 15.897], [4.133, 8.037, 22.163], [7.632, 1.314, 20.772], [6.099, 0.904, 17.193], [5.882, 5.451, 21.064], [10.376, 2.992, 14.783], [2.171, 3.008, 18.24], [4.367, 4.876, 16.414], [7.465, 7.244, 16.922], [2.382, 6.89, 22.588], [10.283, 8.379, 15.242], [5.882, 0.202, 21.062], [9.382, 6.89, 22.588], [4.139, -0.201, 16.964], [0.49, 0.145, 13.938], [4.13, 4.037, 20.581], [0.764, 9.202, 18.526], [7.632, 9.288, 20.576], [4.001, 4.194, 18.374], [4.131, 9.287, 20.579], [7.426, 4.578, 16.626], [2.38, 9.332, 22.536], [2.382, 0.202, 21.063], [0.633, 6.565, 20.773], [9.383, 0.202, 21.061], [5.882, 1.641, 22.587], [5.882, 4.083, 22.538], [5.841, -0.19, 18.894], [9.313, 5.227, 18.993], [7.632, 2.786, 22.163], [4.133, 1.315, 20.773], [4.572, 2.318, 17.589], [4.132, 6.563, 20.776], [7.63, 4.038, 20.579], [2.38, 4.082, 22.539], [7.751, 3.973, 18.495], [9.383, 5.451, 21.063], [7.583, 8.644, 18.518], [8.184, 6.154, 14.645], [9.79, 2.94, 17.827], [2.766, 1.392, 17.266], [9.372, 6.928, 16.252], [9.382, 4.08, 22.536], [2.361, 8.131, 18.357], [9.161, 1.12, 17.333], [5.883, 9.332, 22.536], [0.613, 4.443, 18.326], [3.941, 3.896, 14.626], [4.133, 2.786, 22.164], [4.408, 8.962, 14.922], [8.448, 3.563, 14.881], [1.695, 4.971, 12.562], [0.128, 5.456, 16.649], [2.309, 9.212, 15.108], [10.478, 6.463, 12.129], [6.451, 3.718, 12.837], [0.547, 0.021, 16.63], [7.824, 6.102, 13.129], [4.98, 6.836, 12.765], [5.803, 0.431, 15.187], [5.799, 0.004, 12.797], [1.35, 3.316, 14.805], [4.447, 2.144, 13.836], [5.353, 7.121, 14.313], [2.098, 4.437, 13.975], [9.335, 2.644, 11.493], [5.88, 7.75, 18.973]]}, "run_times": ["melt and quench of 2 cells with the learned potential PET-MAD, 64 runs (162 atoms): 1,854 to 4,591 s each on 4 vCPUs (AMD EPYC, Intel Xeon).", "r²SCAN relaxation, 128 runs (162 atoms): 320 to 6,192 s each on 16 vCPUs (AMD EPYC, Intel Xeon).", "HSE06 single point, 4 runs (162 atoms): 455 to 1,738 s each on 16 vCPUs (AMD EPYC, Intel Xeon)."]}